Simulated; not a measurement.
{"material": "amorphous SiO₂/largely crystalline HfO₂ with an oxide layer of 50% Dy and 50% Sn", "family": "dipole layers between amorphous silica and largely crystalline hafnia", "design": {"dopant": "Sn", "codopant": "Dy", "share": 50}, "added_cations_1e14_per_cm2": {"Dy": 3.63, "Sn": 3.63}, "method": "Learned potentials made this structure. NEP89 quenched the two films, and PET-MAD relaxed them, and then, with every mass set to 25 u, melted the middle of the stack at 5000 K, held it at 3200 K for 4.5 ps, cooled it to 1400 K in 9 ps and then to 100 K, and relaxed it. r²SCAN in our DFT code at 500 eV (PAW, Γ point, dipole correction) then relaxed it for up to 12 steps, towards 0.12 eV/Å. Atoms tagged 0 stayed where the potentials put them, and those tagged 2 moved as one body. The undoped stacks' and crystalline oxides' values were calculated beforehand in our DFT code, with the same PAW files. A threshold shift is the vacuum step of a blank, which is the same stack with a layer of HfO₂, less this stack's. The learned potential is poor for open 4f shells, so it melted Y in place of Dy, and only the DFT relaxation tells the two apart. There Dy is trivalent, with its 4f electrons held in the core, so their levels are left out of the gap.", "check_against_measurements": "This method missed its check: for six elements, differences between mean shifts were 0.32 V off, where 0.25 was allowed and predicting no change gives 0.44. That supports a large change's direction, and not its size. The other quantities are unchecked. Measured with Dy alone, in other stacks: about −0.25 V from a 1 nm cap, of which an unknown share reached the interface (Van Elshocht et al., Journal of Vacuum Science and Technology B 27, 209, 2009). No measured shift was compared for Sn.", "limits": "There is no silicon channel, gate metal or fixed charge, and the layer was put at the interface by hand. The potentials have no explicit long-range electrostatics. PET-MAD's energies favour large dipoles more than r²SCAN's do, so it probably exaggerates differences between layers. The slab's free faces can set its gap. The melt's height is fixed by an assumed volume for each oxide, which the added thickness mostly repeats.", "note": "This is one small glass. Its step scatters from glass to glass by 0.6 to 1.2 V, depending on the layer, so only the mean of many is a prediction. A state's shares are as our DFT code divides it among the atoms, and another division would give other shares.", "caution": "Some of these results are doubtful; see the notes after them.", "zero_of_the_shifts": "The blank only adds HfO₂ to HfO₂, which should shift nothing, yet its vacuum step lies 0.26 ± 0.05 V from that of the stack with no layer, for an unknown cause. So the zero of these shifts is unsure by about that much, and those from the blank were mostly more negative than the measured ones. This layer's mean shift is negative from the blank and positive from the stack with no layer, so the calculation doesn't show which way it moves a threshold.", "threshold_shift_of_all_cells_V": {"mean": -0.231, "standard_error": 0.069, "cells": 121, "mean_from_the_stack_with_no_layer": 0.03}, "r2SCAN": {"vacuum_step_hafnia_less_silica_eV": -1.095, "slab_gap_eV": 3.073, "highest_filled_state_shares": {"O": 0.95, "Si": 0.0, "Hf": 0.04, "Sn": 0.0, "Dy": 0.01}, "lowest_empty_state_shares": {"O": 0.57, "Si": 0.06, "Hf": 0.03, "Sn": 0.33, "Dy": 0.01}, "threshold_shift_V": -0.195, "largest_force_left_eV_per_angstrom": 0.061, "dopants": {"Dy": {"effective_coordination_number": 6.22, "oxygen_bond_angstrom": 2.296, "share_of_its_oxygens_on_Si": 0.14, "share_of_its_oxygens_on_Hf": 0.95}, "Sn": {"effective_coordination_number": 4.76, "oxygen_bond_angstrom": 2.016, "share_of_its_oxygens_on_Si": 0.53, "share_of_its_oxygens_on_Hf": 0.47}}, "Si_O_Si_bridges": 40, "oxygens_on_one_Si": 16, "O_O_bonds": 0}, "structure_from_the_learned_potentials": {"cell_angstrom": [10.5, 10.5, 29.0], "elements": "O Si O Si O O O Si Si Si Si O O O O O O O Si O O O O O O O O Si Si O O O Si Si Si Si O O O O O Si O Si Si O O Si O O O Si Si Si O O Si O O O O O O O O O O Si Si O O Si O O O Hf Hf O O O O Hf Hf O O Hf O O O Hf Hf O Hf O O O O O O Hf Hf Hf O Hf Hf O O O O O O O O O Hf Hf Hf O O O O Hf Hf O O O Hf O O Hf O Hf Hf O Hf O O O O Hf O O O O O Sn O O Sn Sn O Sn O Dy O Dy O O O O O O O Dy Dy O", "tags": "0001110010001000011100110010001011000011000011100001111111001111101111101221112211222212211111211122221112111111111222212222221111212121221222221111111111111111111111", "positions_angstrom": [[5.39, 8.342, 5.704], [2.246, 3.444, 5.788], [2.34, 6.485, 7.772], [3.711, 9.232, 10.586], [8.819, 4.864, 10.824], [7.499, 1.087, 14.591], [1.194, 2.421, 5.07], [0.856, 8.887, 6.287], [8.934, 3.977, 9.451], [4.861, 2.137, 6.403], [2.404, 6.354, 6.143], [0.125, 1.775, 7.396], [0.28, 5.329, 12.563], [1.341, 10.381, 5.849], [5.27, 7.155, 8.02], [6.27, 3.005, 6.415], [5.158, 4.375, 8.263], [3.725, 3.077, 10.16], [3.457, 1.702, 9.314], [5.765, 9.843, 13.442], [3.773, 2.955, 5.496], [7.704, 4.504, 8.298], [8.339, 9.141, 12.309], [5.121, 5.164, 10.948], [3.962, 6.274, 5.774], [1.108, 8.76, 7.884], [2.518, 8.257, 9.971], [6.443, 4.4, 7.267], [5.823, 9.786, 6.318], [7.312, 9.922, 5.729], [7.28, 0.264, 9.988], [1.628, 7.661, 5.548], [4.603, 5.805, 12.37], [7.292, 1.76, 10.584], [0.986, 2.712, 8.376], [5.941, 8.342, 8.875], [6.418, 5.698, 6.275], [5.719, 9.681, 7.947], [3.77, 0.262, 10.037], [0.272, 8.364, 12.34], [4.353, 1.982, 7.954], [0.433, 1.247, 5.892], [5.031, 0.62, 5.844], [8.786, 10.09, 6.282], [9.798, 9.58, 11.746], [5.113, 8.517, 10.231], [3.585, 9.107, 12.206], [1.553, 7.498, 8.786], [9.752, 8.802, 6.019], [9.444, 0.815, 5.43], [1.853, 4.984, 5.453], [10.493, 2.551, 16.667], [9.233, 4.809, 12.446], [4.688, 8.618, 13.341], [9.712, 9.538, 10.129], [10.164, 0.582, 12.245], [6.274, 0.908, 13.53], [6.205, 2.836, 10.111], [0.121, 3.906, 9.023], [8.699, 10.322, 7.897], [7.532, 8.283, 9.174], [3.5, 2.414, 16.585], [6.503, 2.258, 18.27], [0.6, 6.68, 9.783], [1.831, 1.69, 9.293], [2.088, 3.343, 7.387], [0.972, 9.271, 18.287], [8.321, 9.717, 9.317], [5.063, 3.946, 9.856], [8.653, 2.444, 9.975], [7.003, 1.483, 12.161], [5.295, 6.881, 6.418], [5.015, 4.837, 13.652], [7.815, 0.561, 23.925], [7.487, 9.311, 22.112], [4.632, 3.378, 15.185], [7.536, 0.531, 18.445], [3.501, 7.71, 20.136], [10.256, 0.566, 23.874], [4.958, 9.317, 21.916], [0.728, 7.607, 20.346], [2.631, 3.948, 17.6], [1.124, 4.061, 22.401], [2.564, 4.06, 23.927], [5.005, 7.565, 23.874], [8.96, 5.811, 23.501], [3.738, 3.504, 19.144], [7.815, 4.061, 23.93], [2.237, 2.311, 22.113], [2.021, 7.509, 18.814], [7.668, 3.959, 17.857], [8.964, 9.623, 17.63], [9.446, 5.934, 19.899], [6.309, 0.496, 20.253], [2.565, 0.56, 23.927], [3.587, 8.687, 17.807], [10.199, 7.387, 15.158], [0.917, 0.587, 20.313], [7.487, 2.312, 22.114], [3.709, 5.81, 23.502], [3.71, 9.309, 23.501], [6.374, 4.062, 22.402], [0.162, 6.155, 18.334], [10.077, 9.445, 19.776], [10.432, 2.369, 19.848], [2.237, 9.311, 22.112], [1.04, 2.104, 17.896], [6.107, 7.658, 20.132], [8.995, 3.865, 19.467], [5.585, 6.58, 16.973], [0.067, 1.897, 15.235], [6.1, 4.002, 20.296], [6.208, 9.573, 18.139], [4.021, 8.192, 14.745], [5.104, 2.24, 19.834], [1.124, 0.561, 22.402], [8.961, 2.311, 23.502], [10.256, 4.066, 23.871], [10.21, 2.318, 21.917], [8.96, 0.714, 19.785], [7.815, 7.561, 23.926], [1.125, 7.561, 22.399], [8.96, 9.311, 23.501], [2.564, 7.559, 23.925], [10.209, 9.32, 21.915], [10.208, 5.82, 21.916], [4.831, 9.232, 19.724], [3.016, 6.137, 12.251], [0.972, 3.981, 20.282], [8.719, 8.089, 13.936], [2.237, 5.81, 22.112], [0.171, 9.15, 16.258], [6.374, 7.561, 22.401], [3.103, 5.85, 18.284], [6.374, 0.56, 22.4], [6.254, 3.9, 16.129], [7.487, 5.81, 22.115], [10.256, 7.566, 23.872], [3.421, 4.945, 15.936], [3.71, 2.31, 23.503], [4.959, 2.317, 21.918], [5.005, 4.065, 23.874], [5.006, 0.562, 23.873], [4.958, 5.82, 21.917], [1.664, 10.186, 15.833], [9.298, 1.388, 13.826], [8.794, 7.842, 19.662], [3.897, 0.582, 19.367], [10.494, 5.887, 16.372], [3.745, 7.073, 16.386], [7.59, 5.754, 18.76], [1.253, 6.761, 11.657], [0.731, 4.058, 16.511], [6.822, 5.727, 14.958], [9.017, 2.402, 17.328], [7.352, 7.772, 17.811], [1.671, 7.243, 16.581], [5.041, 1.839, 13.998], [7.439, 7.764, 15.365], [8.613, 5.145, 16.338], [9.054, 3.35, 13.134], [9.534, 9.811, 14.713], [8.361, 5.976, 13.291], [2.683, 0.362, 17.541], [4.936, 5.826, 19.692], [5.4, 7.209, 12.779]]}, "structure_after_r2SCAN": {"cell_angstrom": [10.5, 10.5, 29.0], "elements": "O Si O Si O O O Si Si Si Si O O O O O O O Si O O O O O O O O Si Si O O O Si Si Si Si O O O O O Si O Si Si O O Si O O O Si Si Si O O Si O O O O O O O O O O Si Si O O Si O O O Hf Hf O O O O Hf Hf O O Hf O O O Hf Hf O Hf O O O O O O Hf Hf Hf O Hf Hf O O O O O O O O O Hf Hf Hf O O O O Hf Hf O O O Hf O O Hf O Hf Hf O Hf O O O O Hf O O O O O Sn O O Sn Sn O Sn O Dy O Dy O O O O O O O Dy Dy O", "tags": "0001110010001000011100110010001011000011000011100001111111001111101111101221112211222212211111211122221112111111111222212222221111212121221222221111111111111111111111", "positions_angstrom": [[5.39, 8.342, 5.704], [2.246, 3.444, 5.788], [2.34, 6.485, 7.772], [3.703, 9.265, 10.534], [8.83, 4.945, 10.722], [7.484, 1.177, 14.591], [1.194, 2.421, 5.07], [0.856, 8.887, 6.287], [8.947, 4.001, 9.407], [4.861, 2.137, 6.403], [2.404, 6.354, 6.143], [0.125, 1.775, 7.396], [0.285, 5.373, 12.512], [1.341, 10.381, 5.849], [5.27, 7.155, 8.02], [6.27, 3.005, 6.415], [5.158, 4.375, 8.263], [3.728, 3.093, 10.156], [3.452, 1.725, 9.305], [5.832, 9.916, 13.329], [3.773, 2.955, 5.496], [7.704, 4.504, 8.298], [8.371, 9.184, 12.044], [5.125, 5.23, 10.854], [3.962, 6.274, 5.774], [1.108, 8.76, 7.884], [2.524, 8.27, 9.943], [6.443, 4.4, 7.267], [5.823, 9.786, 6.318], [7.312, 9.922, 5.729], [7.303, 0.288, 9.962], [1.628, 7.661, 5.548], [4.637, 5.898, 12.268], [7.33, 1.78, 10.556], [0.986, 2.712, 8.376], [5.941, 8.342, 8.875], [6.418, 5.698, 6.275], [5.719, 9.681, 7.947], [3.777, 0.282, 9.986], [0.363, 8.481, 12.231], [4.353, 1.982, 7.954], [0.433, 1.247, 5.892], [5.031, 0.62, 5.844], [8.786, 10.09, 6.282], [9.867, 9.652, 11.602], [5.102, 8.535, 10.211], [3.594, 9.2, 12.145], [1.553, 7.498, 8.786], [9.752, 8.802, 6.019], [9.444, 0.815, 5.43], [1.853, 4.984, 5.453], [10.572, 2.663, 16.312], [9.225, 4.892, 12.33], [4.754, 8.696, 13.196], [9.795, 9.547, 9.993], [10.145, 0.685, 12.041], [6.285, 0.985, 13.499], [6.2, 2.842, 10.161], [0.121, 3.906, 9.023], [8.699, 10.322, 7.897], [7.53, 8.286, 9.176], [3.565, 2.524, 16.489], [6.622, 2.315, 17.781], [0.609, 6.673, 9.778], [1.829, 1.708, 9.302], [2.088, 3.343, 7.387], [1.112, 9.455, 17.797], [8.335, 9.712, 9.313], [5.067, 3.954, 9.85], [8.664, 2.479, 9.941], [7.161, 1.504, 12.164], [5.295, 6.881, 6.418], [5.074, 4.938, 13.522], [8.083, 0.732, 23.395], [7.755, 9.482, 21.582], [4.626, 3.485, 15.073], [7.689, 0.643, 17.94], [3.643, 7.863, 19.706], [10.524, 0.737, 23.344], [5.227, 9.488, 21.385], [0.856, 7.799, 19.87], [2.593, 4.016, 17.617], [1.393, 4.232, 21.87], [2.832, 4.231, 23.397], [5.274, 7.736, 23.344], [9.229, 5.982, 22.97], [4.078, 3.83, 18.848], [8.083, 4.232, 23.399], [2.506, 2.482, 21.583], [2.146, 7.702, 18.379], [7.75, 4.087, 17.754], [9.115, 9.731, 17.214], [9.508, 6.227, 19.496], [6.508, 0.631, 19.759], [2.833, 0.731, 23.396], [3.699, 8.815, 17.39], [10.192, 7.457, 14.814], [1.095, 0.745, 19.805], [7.755, 2.483, 21.583], [3.978, 5.981, 22.972], [3.979, 9.48, 22.97], [6.643, 4.233, 21.872], [0.19, 6.408, 17.916], [10.225, 9.636, 19.289], [10.53, 2.454, 19.298], [2.505, 9.482, 21.582], [1.125, 2.074, 17.441], [6.269, 7.854, 19.614], [9.226, 4.119, 19.21], [5.613, 6.635, 16.821], [0.05, 2.007, 14.891], [6.474, 4.107, 19.667], [6.302, 9.752, 17.632], [4.095, 8.256, 14.574], [5.274, 2.33, 19.317], [1.392, 0.732, 21.871], [9.229, 2.482, 22.972], [10.524, 4.237, 23.341], [10.478, 2.489, 21.386], [9.099, 0.862, 19.335], [8.084, 7.732, 23.396], [1.393, 7.732, 21.868], [9.228, 9.482, 22.971], [2.833, 7.73, 23.395], [10.477, 9.491, 21.385], [10.477, 5.991, 21.385], [4.959, 9.378, 19.239], [3.044, 6.222, 12.194], [1.411, 3.932, 19.434], [8.647, 8.167, 13.706], [2.505, 5.981, 21.582], [0.331, 9.232, 15.82], [6.643, 7.732, 21.871], [3.096, 5.98, 17.968], [6.642, 0.731, 21.87], [6.243, 4.032, 15.976], [7.756, 5.981, 21.584], [10.524, 7.737, 23.341], [3.394, 5.013, 15.706], [3.978, 2.481, 22.972], [5.228, 2.488, 21.388], [5.273, 4.236, 23.343], [5.274, 0.734, 23.343], [5.227, 5.991, 21.387], [1.765, 10.302, 15.318], [9.2, 1.456, 13.591], [8.872, 8.115, 19.314], [4.036, 0.745, 18.923], [10.554, 5.957, 16.006], [3.795, 7.028, 16.076], [7.73, 5.981, 18.429], [1.267, 6.817, 11.639], [0.8, 4.151, 16.219], [6.891, 5.747, 14.788], [9.174, 2.545, 17.154], [7.448, 7.938, 17.445], [1.737, 7.364, 16.152], [5.036, 1.921, 13.853], [7.379, 7.841, 15.125], [8.68, 5.203, 16.08], [8.969, 3.451, 13.01], [9.51, 9.897, 14.4], [8.348, 6.083, 13.09], [2.809, 0.446, 17.059], [5.103, 5.978, 19.146], [5.452, 7.303, 12.606]]}, "notes_on_the_results": {"known_limit": "Where our DFT code holds a lanthanide's 4f shell in the core, it uses pslibrary's PAW files with an added f projector. That projector was set by agreement with VASP, so a repeat in VASP isn't wholly independent. "}, "run_times": ["melt and quench of 2 cells with the learned potential PET-MAD, 64 runs (166 atoms): 2,540 to 7,335 s each on 4 vCPUs (AMD EPYC, Intel Xeon).", "r²SCAN relaxation in our DFT code, 127 runs (166 atoms): 110 to 2,167 s each on 16 vCPUs (AMD EPYC, Intel Xeon).", "HSE06 single point in our DFT code, 3 runs (166 atoms): 571 to 743 s each on 16 vCPUs (AMD EPYC)."]}